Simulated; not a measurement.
{"formula": "Ca2Sb2O7", "space_group": "Fd-3m", "property": "Seebeck coefficient against doping and temperature", "of": {"carriers": "electrons"}, "method": {"name": "Boltzmann equation at a constant relaxation time, on r²SCAN's bands with spin–orbit coupling", "program": "The DFT code and BoltzTraP2 26.3.1", "known_error": "In our tests on 18 doped crystals with gaps under 1 eV in r²SCAN, it missed 76 measured coefficients by 24 μV/K in the median, and nine in ten by under 100."}, "notes": ["BoltzTraP2 interpolated the bands from 38 k-points that symmetry leaves distinct, and misses further points near the edges by about 1 meV.", "Each mass is that of one parabolic band with as many electrons and the same conductivity or Seebeck coefficient. Those are of the electrons alone, and count the undoped crystal's own among them.", "While one sign of carrier conducts, the coefficient depends on how the relaxation time changes with energy, and not on its length. The second set of values has scattering in proportion to the density of states, which in doped crystals missed measurements by more, nearly always falling short, and sometimes had the wrong sign.", "The highest power factor is sought among the dopings of 10¹⁷ to 10²¹ per cm³ that give the coefficient the carriers' own sign, and leave the Fermi level within 0.5 eV of the gap.", "Doping only moves the Fermi level in the static crystal's bands, which is crude at 10²¹ per cm³. Phonon drag and polarons are left out, and whether the crystal can be so doped or so heated isn't calculated."], "caution": "Some of these results are doubtful; see the notes after them.", "values": {"net_doping_per_cm3": [1e+18, 1e+19, 1e+20, 1e+21], "seebeck_coefficient_microvolt_per_K": {"300 K": [-336, -154, -43, null], "600 K": [-392, -235, -84, null], "900 K": [-272, -256, -119, null]}, "seebeck_coefficient_with_scattering_by_density_of_states_microvolt_per_K": {"300 K": [-284, -113, -24, null], "600 K": [-357, -186, -50, null], "900 K": [-269, -216, -76, null]}, "conductivity_over_relaxation_time_1e18_per_ohm_m_s": {"300 K": [0.093, 0.91, 8.1, null], "600 K": [0.11, 0.88, 8.0, null], "900 K": [0.58, 1.1, 7.8, null]}, "undoped_seebeck_coefficient_microvolt_per_K": {"600 K": -388, "900 K": -270}, "undoped_seebeck_coefficient_with_scattering_by_density_of_states_microvolt_per_K": {"600 K": -428, "900 K": -276}, "undoped_conductivity_over_relaxation_time_1e18_per_ohm_m_s": {"600 K": 0.051, "900 K": 0.54}, "undoped_carriers_of_each_sign_per_cm3": {"600 K": 5.3e+17, "900 K": 6e+18}, "fermi_level_above_the_conduction_band_bottom_eV": {"300 K": [-0.03, 0.05, 0.25, null], "600 K": [-0.11, 0.01, 0.24, null], "900 K": [-0.09, -0.03, 0.22, null]}, "conductivity_mass_in_electron_masses": {"300 K": [0.3, 0.31, 0.35, null], "600 K": [0.32, 0.32, 0.35, null], "900 K": [0.33, 0.34, 0.36, null]}, "seebeck_mass_in_electron_masses": {"300 K": [0.29, 0.29, 0.31, null], "600 K": [0.3, 0.3, 0.32, null], "900 K": [0.31, 0.31, 0.32, null]}, "highest_power_factor_over_relaxation_time_1e10_W_per_m_K2_s": {"300 K": 2.2, "600 K": 6.1, "900 K": 11}, "doping_at_that_power_factor_per_cm3": {"300 K": 1e+19, "600 K": 4e+19, "900 K": 8e+19}, "seebeck_coefficient_at_that_power_factor_microvolt_per_K": {"300 K": -131, "600 K": -132, "900 K": -130}, "gap_of_these_bands_eV": 0.56}, "structure": {"origin_choice": 2, "cell": {"a": 10.344}, "sites": [["Ca", "16c", 0, 0, 0], ["Sb", "16d", 0.5, 0.5, 0.5], ["O", "8a", 0.125, 0.125, 0.125], ["O", "48f", 0.4271, 0.125, 0.125]], "relaxed_in": "r²SCAN", "starting_structure": "a calculated one from the Materials Project"}, "ground_state": {"method": "r²SCAN", "program": "dft", "energy_above_hull_meV_per_atom": 27, "magnetic_order": "none"}, "notes_on_the_results": {"notes": ["The undoped crystal's own electrons and holes change the coefficient by 10 μV/K or more up to 10¹⁸ per cm³ at 600 K and up to 10¹⁹ at 900 K, and the second set's often at heavier doping and lower temperature too. Those values hang on the gap, and on giving electrons and holes the same relaxation time. r²SCAN usually makes a gap too narrow. HSE06 gives these bands a gap of 1.44 eV.", "The bands have a gap of 0.56 eV, against a gap of 0.56 eV without spin–orbit coupling.", "Within 0.3 eV of their bottom, the conduction bands have minima at Γ (one valley).", "The undoped values hang on the gap, and the coefficient above all on the assumption that electrons and holes have the same relaxation time. At 300 K the gap is too wide for the sums to give them.", "A null Seebeck coefficient at one doping is where the Fermi level would lie over 0.5 eV beyond the gap, which wasn't calculated.", "The remaining notes are on the crystal's structure and ground state.", "The crystal lies 27 meV per atom above another structure of this formula, one from the Materials Project in space group Imma.", "At its size, the gap in r²SCAN is typically 20 to 40% too narrow, by our tests, and can be under half the real one."]}, "run_times": {"this_property": ["r²SCAN+SOC single point with band energies, 3 runs (22 atoms, 4×4×4 k-mesh): from 14 s (bands at 10 k-points) to 26 s (bands at 42 k-points) on 16 vCPUs (AMD EPYC), summing to 55 s.", "BoltzTraP2, band interpolation and Boltzmann transport (22 atoms, 7 bands, 38 irreducible k-points): 4 s on 4 vCPUs (AMD EPYC).", "BoltzTraP2, band interpolation and search for valleys (22 atoms, 7 bands, 38 irreducible k-points): 2 s on 4 vCPUs (AMD EPYC).", "Together these used 15 vCPU-minutes."]}}